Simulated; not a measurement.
{"title": "On bare MgO(100), B(CH₃)₃ converts the oxide: one Mg atom leaves with CH₃ ligands, and the rest of the reagent stays", "sort": "conversion", "process": "A model of a step in thermal atomic layer etching. Materials and reagents are varied systematically, so this pair needn't be a known or workable etch.", "surface": "bare MgO(100). The reacting atom is one of the top Mg atoms, chosen for its low coordination. It starts with 5 O as neighbours.", "notation": "Each energy is that of its equation's right side less the left, so it's negative where energy is released. What isn't in square brackets is a gas.", "series": [{"series": "On oxides, B(CH₃)₃ converts the oxide: a metal atom leaves with CH₃ ligands, and the rest of the reagent stays", "what_changes": "the surface", "here": "bare MgO(100)"}, {"series": "On the (100) face of a rock-salt oxide, B(CH₃)₃ converts the oxide: a metal atom leaves with CH₃ ligands, and the rest of the reagent stays", "what_changes": "the compound", "here": "MgO"}, {"series": "On bare MgO(100), a reagent converts the oxide: one Mg atom leaves with CH₃ ligands, and the rest of the reagent stays", "what_changes": "the reagent", "here": "B(CH₃)₃"}, {"series": "On bare MgO(100), M(CH₃)₃ converts the oxide: one Mg atom leaves with CH₃ ligands, and the rest of the reagent stays", "what_changes": "the central atom M", "here": "B"}], "method": {"slab": "The slab was cut from the bulk crystal, with 3 planes, of which the lowest is held. Its back is bare and relaxed. For this record DFT relaxed all but the 32 held atoms of the slab's 96 (Mg₄₈O₄₈), in a periodic cell of 11.87 by 11.87 Å at 90° (1.41 nm²) that is 25 Å high.", "dft": "Plane-wave PAW DFT in our DFT code, with a cutoff of 570 eV (around which the plane waves fade out), the Γ point alone, Gaussian smearing of 0.02 eV and a dipole correction. Each gas is one molecule in a box, at the same cutoff. Structures were converged on r²SCAN+rVV10's own forces, to 0.03 eV/Å unless a doubt says otherwise, by our optimiser, in which a learned potential only chooses the next point. Each energy is then a single point with a search for lower electronic states, magnetic ones included. The values in HSE06-D3(BJ), rev-vdW-DF2, RPBE and ωB97M-V are such single points on r²SCAN+rVV10's structures, and not those methods' own minima or saddles. RPBE has no dispersion term, so can put a state that dispersion binds, as it does a large adsorbed molecule, far too high.", "search": "Each changed surface was searched with the potential PET-MAD-S 1.6, learned from r²SCAN without spin, with D3(BJ) added, in 432 relaxations from random starts, short hot dynamics, ligands placed anew and hops of anions. Only forms in which every ligand is whole and bonded to some metal atom or the new centre, and no other metal atom has moved by over 1.6 Å, were counted. Those counts include a deeper search, from new starts and with more moves of anions, for the surface with 1 B in place of its Mg atom, and 1 CH₃ adsorbed. Molecules' shapes and spins were searched with the learned potential OrbMol-v2. DFT relaxed the lowest one or few of each, and its own lowest is given. A lower form may exist."}, "known_errors": ["This sort of step hasn't been checked against measurements on surfaces.", "A search with twice the effort and another seed led DFT to a form of one of the changed surfaces over 0.1 eV lower in 11 of 46 repeated cases (by up to 1.33 eV). Those repeats were made without any deeper search. On halides, slabs with 1.5 to 2.1 times the atoms changed 12 cases' energies by 0.076 eV on average (2.1% of their mean size), and by at most 0.22. VASP, on the same structures and where it found the same total moments, changed 26 cases' energies by 0.035 eV on average (1.3% of their mean size), and by at most 0.18. A finer k-mesh changed 24 cases' energies by 0.007 eV on average (0.2% of their mean size), and by at most 0.08.", "With two or more ligands on the atom, one search alone can miss a far lower form. ", "Molecules and crystals passed our check of the changes between like cases, against measured or tabulated enthalpies, which include the vibrations that these energies lack. r²SCAN+rVV10's mean errors, with their shares of the enthalpies' mean size, were 0.17 eV (5%) for 19 sublimations of halides, 0.10 eV (9%) for 13 gaseous dimers and adducts, 0.31 eV (33%) for 9 gas reactions that each exchange two to four F for Cl (half of it from InF₃ alone) and 0.33 eV (35%) for 4 reactions that form gaseous acetylacetonates. In the first two groups its values mostly lie above the enthalpies. On r²SCAN+rVV10's structures the four shares were 4, 8, 50 and 52% in HSE06-D3(BJ); 11, 10, 39 and 46% in rev-vdW-DF2; 43, 42, 41 and 53% in RPBE; 4, 5, 35 and 24% in ωB97M-V.", "Energies are electronic ones, extrapolated to no smearing, with no zero-point, thermal or entropy terms and no spin–orbit coupling. They hold for this slab and coverage, and the slab's size wasn't varied for this case.", "These are differences between minima. No barrier was calculated, nor any decomposition of the ligands, and each gas is the one written molecule, though some would condense or form larger ones.", "A conversion counts from the free reagent and the bare surface, so it includes the binding of all that stays. The merely adsorbed reagent may lie far lower, so a negative value doesn't show that the oxide is etched."], "values": [{"quantity": "energy of the conversion", "definition": "[the starting surface] + B(CH₃)₃ → [the surface with 1 B in place of its Mg atom, and 1 CH₃ adsorbed] + Mg(CH₃)₂", "eV": {"r²SCAN+rVV10": 4.38, "HSE06-D3(BJ)": 4.4, "rev-vdW-DF2": 4.03, "RPBE": 3.95, "ωB97M-V": 4.2}, "agreement": "The 4 methods with dispersion agree on the sign, and span 0.37 eV, or 8% of r²SCAN+rVV10's value. RPBE, without dispersion, has the same sign as r²SCAN+rVV10."}], "states": {"about": "All of these are r²SCAN+rVV10's, unless a key names another method. An atom's number is its place in the cell, and a bonded neighbour is any atom within about 1.3 times the sum of the covalent radii. A slab's gap and edges are those of the whole thin slab at its k-points, surface states and underside included, so they aren't the material's own. Where a molecule has no bound empty level, its LUMO is a state of its box. The dipole is the whole cell's, and is positive where its positive end is on top. Numbers differ from state to state. Positions are those of the reacting atom, its ligands and their bonded neighbours, or of the atoms around a vacancy, with the vacuum along +z.", "each": [{"state": "the starting surface", "formula": "Mg₄₈O₄₈", "bonded_neighbours_Å": {"Mg74": "O58 2.08, O90 2.10, O89 2.10, O85 2.10, O86 2.10"}, "bonds_that_tie_it_to_the_surface_Å": {"Mg74": [2.08, 2.1, 2.1, 2.1, 2.1]}, "bader_charges_e": {"Mg74": 1.74}, "gap_eV": {"r²SCAN+rVV10": 4.09, "HSE06-D3(BJ)": 4.89}, "band_edges_from_the_vacuum_eV": {"r²SCAN+rVV10": {"highest_filled": -5.45, "lowest_empty": -1.36}, "HSE06-D3(BJ)": {"highest_filled": -6.1, "lowest_empty": -1.22}}, "dipole_e_Å": 0.0, "positions_Å": "O58 5.91 2.96 8.12; Mg74 5.91 2.96 10.20; O85 4.43 1.48 10.24; O86 4.43 4.44 10.24; O89 7.40 1.48 10.24; O90 7.40 4.44 10.24"}, {"state": "B(CH₃)₃", "formula": "BC₃H₉", "bonded_neighbours_Å": {"B1": "C10 1.57, C2 1.57, C6 1.57"}, "bader_charges_e": {"B1": 2.08, "C10": -0.67}}, {"state": "the surface with 1 B in place of its Mg atom, and 1 CH₃ adsorbed", "formula": "Mg₄₇BCH₃O₄₈", "other_starts_relaxed_by_dft_lie_higher_by_eV": [0.0], "bonded_neighbours_Å": {"B96": "O89 1.41, O85 1.41, C97 1.57, Mg74 2.36"}, "bonds_that_tie_it_to_the_surface_Å": {"B96": [1.41, 1.41]}, "ligands'_bonds_to_metal_atoms_Å": ["CH₃: C97–B96 1.57"], "bader_charges_e": {"B96": 2.28, "C97": -0.68, "sum over the ligands": -0.71}, "gap_eV": {"r²SCAN+rVV10": 3.59, "HSE06-D3(BJ)": 4.45}, "band_edges_from_the_vacuum_eV": {"r²SCAN+rVV10": {"highest_filled": -5.03, "lowest_empty": -1.44}, "HSE06-D3(BJ)": {"highest_filled": -5.75, "lowest_empty": -1.31}}, "dipole_e_Å": -0.04, "positions_Å": "Mg74 5.91 6.17 10.11; O85 4.72 4.46 10.36; O89 7.13 4.46 10.35; B96 5.93 3.95 10.89; C97 5.93 3.19 12.27; H98 5.72 3.91 13.07; H99 5.14 2.43 12.30; H100 6.88 2.70 12.49"}, {"state": "Mg(CH₃)₂", "formula": "MgC₂H₆", "bonded_neighbours_Å": {"Mg1": "C2 2.08, C6 2.08"}, "bader_charges_e": {"Mg1": 1.57, "C2": -0.69, "C6": -0.69}, "homo_lumo_gap_eV": {"r²SCAN+rVV10": 4.71, "HSE06-D3(BJ)": 5.1}, "positions_Å": "Mg1 9.11 8.09 8.20; C2 7.41 7.04 7.58; H3 7.35 6.05 8.03; H4 6.49 7.56 7.84; H5 7.39 6.89 6.49; C6 10.80 9.13 8.82; H7 11.34 9.58 7.98; H8 10.56 9.94 9.51; H9 11.52 8.48 9.34"}]}, "run_times": ["r²SCAN+rVV10 relaxation in our DFT code, with the learned potential PET-MAD choosing the steps, 3 runs (96 to 100 atoms): 31 to 106 s each on 16 vCPUs (AMD EPYC, Intel Xeon).", "r²SCAN+rVV10 single point in our DFT code, with a search for lower electronic states, 3 runs (96 to 100 atoms): 44 to 173 s each on 16 vCPUs (AMD EPYC, Intel Xeon).", "search for low forms with the learned potential PET-MAD and D3(BJ), 4 runs (97 to 100 atoms): 1,362 to 2,364 s each on 16 vCPUs (AMD EPYC).", "search for low forms with the learned potential PET-MAD and D3(BJ) (96 atoms): 1,757 s on 32 vCPUs (AMD EPYC).", "rev-vdW-DF2 single point in our DFT code, with a search for lower electronic states, 2 runs (96 to 100 atoms): 24 to 40 s each on 16 vCPUs (AMD EPYC).", "RPBE single point in our DFT code, with a search for lower electronic states, 2 runs (96 to 100 atoms): 19 to 52 s each on 16 vCPUs (AMD EPYC, AMD EPYC 9755).", "HSE06-D3(BJ) single point in our DFT code, with a search for lower electronic states, 2 runs (96 to 100 atoms): 13 to 15 s each on one H100.", "ωB97M-V single point in our DFT code, with a search for lower electronic states (96 atoms): 21 s on one H200.", "search for a molecule's low forms with the learned potential OrbMol-v2, 2 runs (9 to 13 atoms): 12 to 21 s each on 8 vCPUs (AMD EPYC).", "r²SCAN+rVV10 relaxation of a molecule in our DFT code, with the learned potential OrbMol-v2 choosing the steps, 2 runs (9 to 13 atoms): 19 to 20 s each on 16 vCPUs (AMD EPYC).", "r²SCAN+rVV10 single point of a molecule in our DFT code, with a search for lower electronic states, 2 runs (9 to 13 atoms): 42 to 62 s each on 8 vCPUs (AMD EPYC).", "rev-vdW-DF2 single point of a molecule in our DFT code, with a search for lower electronic states, 2 runs (9 to 13 atoms): 24 to 58 s each on 8 vCPUs (AMD EPYC).", "RPBE single point of a molecule in our DFT code, with a search for lower electronic states, 2 runs (9 to 13 atoms): 14 to 25 s each on 8 vCPUs (AMD EPYC).", "HSE06-D3(BJ) single point of a molecule in our DFT code, with a search for lower electronic states, 2 runs (9 to 13 atoms): 39 to 60 s each on 8 vCPUs (AMD EPYC).", "a run of our DFT code that needed more memory, 2 runs (9 to 13 atoms): 47 to 91 s each on 8 vCPUs (AMD EPYC).", "ωB97M-V single point of a molecule in our DFT code, with a search for lower electronic states, 2 runs (9 to 13 atoms): 16 to 20 s each on one H200.", "ωB97M-V single point in our DFT code, with a search for lower electronic states (100 atoms): 26 s on one H100."]}